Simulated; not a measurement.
{"material": "amorphous Si₆₆B₂₉Al₅ oxide", "family": "silicate glasses and oxynitrides", "design": {"base": "Si", "second": "B", "second_percent": 29, "third": "Al", "third_percent": 5, "fourth": null, "fourth_percent": 0, "nitrogen": 0}, "nominal_atomic_percent": {"Al": 1.77, "B": 10.25, "O": 64.66, "Si": 23.32}, "method": "One cell of this glass, which learned potentials quenched from the melt and DFT then relaxed. One cell's values scatter about the glass's. Springs kept the hot anions from pairing. So fast a quench leaves more disorder than a real glass has, and the composition may really crystallise or unmix. VASP then calculated the cells in r²SCAN+rVV10 at one k-point, without spin. A cell counts as relaxed if no force is over 0.15 eV/Å. A learned potential proposes how the ions follow a strain or a field, and directions in which it slides are pinned. That can leave one cell's modulus a fifth too high. The moduli are Voigt's averages, an upper bound. Neighbours are counted within 1.32 times the cation's usual distance to its three nearest anions, and their means are over the cations. The mean bond length averages each kind of bond's median. The formation energy is from the elements' crystals and molecules, whose runs had their own cutoff and k-meshes, with no correction. The electrons' responses are plain r²SCAN's. The spectrum is of independent electrons on a finer mesh, with the empty bands raised by HSE06's shift. Tauc's line is fitted where α is 30,000 to 200,000 per cm, and no gap is given where it ends well below the cells' lowest transitions. The index is at 633 nm, from ε∞ in a finite field, with that spectrum's dispersion.", "check_against_measurements": {"summary": "Against measurements on dense films and bulk glasses of oxides and oxynitrides, this method's mean error, and its root-mean-square error in a change, were: density 1% low and 5% (45 cases); Young's modulus 18% low and 21% (29 cases); index 1% high and 3% (34 cases); dielectric constant κ 3% low and 37% (76 cases); Tauc gap 13% low and 23% (31 cases, and 1 with no value). Over amorphous materials of all sorts, they were 1% high and 2% for 50 bond lengths, and 1% high and 13% for 53 coordination numbers. No formation energy or thermal conductivity was compared.", "properties": {"density": {"bar": "met", "least_change_taken_as_resolved": "12%"}, "Young's modulus": {"bar": "missed, with an error in a change of 21% (23% among films), against a bar of 11% and 64% for predicting no change", "least_change_taken_as_resolved": "26%"}, "refractive index": {"bar": "missed, with an error in a change of 4.1% among films, against a bar of 3.5% and 19% for predicting no change", "least_change_taken_as_resolved": "7%"}, "dielectric constant κ": {"bar": "missed, with an error in a change of 37% (45% among films), against a bar of 15% and 90% for predicting no change", "least_change_taken_as_resolved": "57%"}, "Tauc gap": {"bar": "missed, with an error in a change of 23%, against a bar of 9% and 39% for predicting no change", "least_change_taken_as_resolved": "26%"}, "mean bond length": {"bar": "missed, with an error in a change of 2.7% among films, against a bar of 2% and 22% for predicting no change", "least_change_taken_as_resolved": "4%"}, "mean coordination number": {"bar": "missed, with an error in a change of 13% (15% among films), against a bar of 10% and 69% for predicting no change", "least_change_taken_as_resolved": "17%"}}}, "atoms_in_the_cell": {"Al": 2, "B": 10, "O": 64, "Si": 23}, "density_g_per_cm3": 2.104, "youngs_modulus_gpa": 48.699, "mean_coordination": 3.743, "mean_bond_length_angstrom": 1.563, "formation_energy_ev_per_atom": -2.886, "static_dielectric_constant": 3.762, "refractive_index": 1.457, "tauc_gap_ev": 8.298, "bulk_modulus_gpa": 31.323, "shear_modulus_gpa": 19.623, "electronic_dielectric_constant": 2.102, "hse06_gap_between_levels_at_gamma_ev": 7.173, "failures": [], "structure_from_the_learned_potential": {"cubic_cell_side_angstrom": 11.303, "positions_angstrom": {"Al": [[2.587, 4.606, 9.304], [8.66, 1.603, 0.527]], "B": [[5.648, 0.215, 1.659], [0.916, 4.683, 7.103], [8.238, 6.044, 9.379], [4.317, 0.209, 8.83], [1.98, 9.05, 1.648], [2.452, 3.475, 5.648], [11.203, 2.299, 1.123], [7.731, 10.843, 10.107], [6.099, 6.498, 8.428], [6.475, 2.521, 1.144]], "O": [[2.717, 1.507, 1.098], [3.128, 4.621, 5.369], [2.236, 6.2, 3.493], [3.453, 11.029, 5.242], [1.425, 3.516, 6.539], [8.162, 9.258, 4.894], [5.226, 9.155, 5.918], [4.648, 8.364, 10.81], [4.176, 10.708, 7.742], [5.553, 6.2, 9.654], [3.339, 4.011, 1.644], [1.827, 8.752, 2.969], [5.19, 10.353, 1.113], [4.494, 1.558, 8.736], [10.574, 9.053, 9.818], [1.237, 5.077, 8.346], [8.709, 0.334, 3.828], [7.435, 6.276, 8.278], [1.957, 10.325, 1.208], [9.611, 8.093, 0.847], [8.54, 7.307, 3.195], [6.91, 2.182, 4.5], [7.335, 2.67, 11.195], [7.719, 1.999, 2.035], [0.226, 6.817, 10.757], [1.809, 0.512, 3.423], [0.032, 5.405, 6.332], [10.025, 2.594, 0.585], [5.988, 3.74, 1.575], [0.837, 3.273, 1.352], [1.719, 8.428, 9.315], [2.14, 8.037, 0.725], [10.352, 10.473, 5.55], [10.044, 9.458, 3.088], [5.93, 0.294, 5.981], [0.664, 7.651, 5.105], [6.766, 7.087, 5.22], [8.298, 4.848, 10.012], [5.431, 2.824, 6.601], [2.952, 6.316, 10.276], [10.234, 0.934, 7.534], [7.861, 1.745, 6.883], [9.414, 7.041, 5.661], [8.343, 0.045, 11.201], [8.988, 7.058, 9.833], [11.144, 7.064, 2.692], [1.082, 0.709, 5.968], [8.826, 2.44, 9.177], [3.905, 4.146, 8.31], [0.555, 10.242, 7.767], [0.176, 0.967, 1.421], [4.85, 6.024, 0.836], [4.759, 5.284, 3.341], [5.621, 1.401, 0.981], [2.43, 3.468, 10.559], [2.858, 2.319, 5.039], [4.267, 10.92, 10.054], [4.103, 7.003, 5.153], [6.703, 9.924, 10.223], [6.331, 3.439, 8.918], [6.198, 0.119, 2.922], [11.089, 7.752, 7.575], [5.33, 7.015, 7.45], [8.072, 11.234, 8.822]], "Si": [[5.207, 9.894, 10.863], [4.675, 10.624, 6.208], [9.823, 7.969, 2.44], [0.33, 8.889, 8.58], [1.718, 7.44, 10.595], [1.683, 0.495, 1.822], [11.19, 11.247, 6.692], [7.379, 1.129, 3.381], [5.385, 7.566, 5.926], [1.161, 7.393, 3.582], [2.355, 3.074, 0.791], [9.328, 10.231, 4.333], [10.947, 6.963, 6.177], [10.159, 7.731, 10.681], [6.51, 1.788, 6.013], [4.973, 2.994, 8.155], [8.761, 1.218, 8.105], [3.559, 5.742, 4.319], [4.757, 4.729, 1.831], [7.661, 3.399, 9.773], [8.203, 7.636, 4.765], [2.297, 0.807, 4.922], [4.552, 6.765, 10.761]]}}, "structure_relaxed_by_dft": {"cubic_cell_side_angstrom": 11.308, "positions_angstrom": {"Al": [[2.626, 4.643, 9.305], [8.671, 1.598, 0.531]], "B": [[5.608, 0.237, 1.67], [0.944, 4.696, 7.108], [8.252, 6.038, 9.379], [4.307, 0.226, 8.834], [1.966, 9.058, 1.642], [2.469, 3.458, 5.65], [11.21, 2.327, 1.1], [7.72, 10.843, 10.121], [6.112, 6.522, 8.443], [6.48, 2.527, 1.139]], "O": [[2.705, 1.498, 1.069], [3.138, 4.599, 5.34], [2.245, 6.216, 3.502], [3.423, 10.996, 5.265], [1.454, 3.519, 6.557], [8.156, 9.243, 4.909], [5.24, 9.157, 5.914], [4.625, 8.382, 10.845], [4.205, 10.722, 7.747], [5.579, 6.238, 9.68], [3.362, 3.972, 1.687], [1.832, 8.765, 2.968], [5.132, 10.382, 1.131], [4.469, 1.579, 8.734], [10.585, 9.056, 9.818], [1.273, 5.102, 8.35], [8.678, 0.316, 3.849], [7.444, 6.283, 8.283], [1.907, 10.33, 1.189], [9.629, 8.102, 0.847], [8.545, 7.301, 3.198], [6.914, 2.205, 4.496], [7.344, 2.663, 11.203], [7.725, 1.975, 2.031], [0.232, 6.819, 10.749], [1.837, 0.505, 3.408], [0.062, 5.413, 6.328], [10.023, 2.61, 0.569], [6.01, 3.75, 1.583], [0.857, 3.296, 1.275], [1.73, 8.433, 9.313], [2.133, 8.04, 0.723], [10.348, 10.457, 5.551], [10.03, 9.461, 3.091], [5.906, 0.308, 5.939], [0.673, 7.672, 5.114], [6.77, 7.073, 5.239], [8.32, 4.829, 9.99], [5.445, 2.836, 6.609], [2.964, 6.331, 10.271], [10.224, 0.887, 7.546], [7.853, 1.709, 6.88], [9.429, 7.036, 5.66], [8.365, 0.046, 11.195], [8.99, 7.052, 9.859], [11.156, 7.078, 2.702], [1.056, 0.709, 5.942], [8.813, 2.398, 9.18], [3.932, 4.187, 8.295], [0.571, 10.229, 7.75], [0.164, 1.001, 1.452], [4.83, 6.009, 0.831], [4.774, 5.31, 3.341], [5.607, 1.418, 0.98], [2.531, 3.501, 10.56], [2.873, 2.291, 5.055], [4.241, 10.941, 10.062], [4.106, 6.992, 5.181], [6.673, 9.949, 10.267], [6.33, 3.431, 8.94], [6.162, 0.147, 2.934], [11.094, 7.744, 7.586], [5.333, 7.041, 7.474], [8.047, 11.207, 8.819]], "Si": [[5.171, 9.917, 10.886], [4.675, 10.622, 6.205], [9.825, 7.969, 2.442], [0.338, 8.887, 8.578], [1.724, 7.444, 10.595], [1.671, 0.497, 1.811], [11.193, 11.234, 6.685], [7.368, 1.132, 3.388], [5.391, 7.568, 5.941], [1.169, 7.41, 3.59], [2.391, 3.076, 0.774], [9.314, 10.223, 4.344], [10.962, 6.967, 6.178], [10.168, 7.733, 10.684], [6.507, 1.794, 6.005], [4.977, 3.008, 8.16], [8.748, 1.181, 8.104], [3.567, 5.746, 4.323], [4.768, 4.726, 1.842], [7.671, 3.382, 9.776], [8.205, 7.62, 4.773], [2.295, 0.788, 4.919], [4.555, 6.782, 10.775]]}}, "run_times": ["melt and quench on the learned potential PET-MAD-S 1.6 (with VASP's single points, to correct its pressure), 4 runs (99 to 102 atoms): 5,881 to 7,970 s each on 4 vCPUs (AMD EPYC).", "r²SCAN+rVV10 relaxation in VASP, 6 runs (99 to 102 atoms): 185 to 566 s each on 16 vCPUs (AMD EPYC, Intel Xeon).", "r²SCAN response to a field in VASP, 4 runs (99 to 102 atoms): 909 to 1,638 s each on 16 vCPUs (AMD EPYC, Intel Xeon).", "r²SCAN+rVV10 force constants in VASP, 4 runs (99 to 102 atoms): 393 to 740 s each on 16 vCPUs (AMD EPYC, Intel Xeon).", "r²SCAN+rVV10 elastic constants in VASP, 6 runs (99 to 102 atoms): 566 to 1,283 s each on 16 vCPUs (AMD EPYC, Intel Xeon).", "HSE06 levels in VASP, 4 runs (99 to 102 atoms): 148 to 385 s each on 16 vCPUs (AMD EPYC, Intel Xeon).", "r²SCAN optical spectrum in VASP, 4 runs (99 to 102 atoms): 466 to 612 s each on 16 vCPUs (AMD EPYC).", "melt and quench on the learned potential PET-MAD-S 1.6, 2 runs (99 atoms): 4,482 to 7,156 s each on 4 vCPUs (AMD EPYC).", "r²SCAN response to a field in VASP (again, by damped steps, as the Born charges had missed their sum rule), 2 runs (99 to 102 atoms): 1,038 to 1,819 s each on 16 vCPUs (AMD EPYC, Intel Xeon)."]}